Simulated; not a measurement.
{"formula": "CaIn6Ga2", "space_group": "C2/m", "property": "electric field gradients and quadrupole couplings", "method": {"name": "r²SCAN", "program": "dft", "known_error": "In our tests on 74 crystals, 83 quadrupole couplings of various elements lay typically 10% from the measured ones, and within 25% four times in five, though small ones can be far off."}, "notes": ["The gradients are for atoms at rest. Vzz is the tensor's principal value of largest size. A coupling is the size of eQVzz/h, for the isotope's tabulated quadrupole moment Q (Stone, IAEA, INDC(NDS)-0833, 2021). A site's number counts its element's sites in the structure's order.", "Spin–orbit coupling is left out, which can move the gradients at and beside In. In our tests it moved some heavy elements' by next to nothing, and Bi's in Bi₂Se₃ by over half."], "caution": "Some of these results are doubtful; see the notes after them.", "values": {"sites": {"Ca": {"Vzz_1e21_V_per_m2": 1.31, "asymmetry": 0.1, "isotope": "43Ca", "quadrupole_coupling_size_MHz": 1.3, "highest_NQR_line_MHz": 0.278}, "In1": {"Vzz_1e21_V_per_m2": 3.79, "asymmetry": 0.59, "isotope": "115In", "quadrupole_coupling_size_MHz": 70.7, "highest_NQR_line_MHz": 11.4}, "In2": {"Vzz_1e21_V_per_m2": 13.5, "asymmetry": 0.08, "isotope": "115In", "quadrupole_coupling_size_MHz": 251, "highest_NQR_line_MHz": 41.9}, "In3": {"Vzz_1e21_V_per_m2": -4.67, "asymmetry": 0.55, "isotope": "115In", "quadrupole_coupling_size_MHz": 87.2, "highest_NQR_line_MHz": 14.2}, "Ga": {"Vzz_1e21_V_per_m2": 4.37, "asymmetry": 0.04, "Vzz_axis": "at 85° to its shortest bond (to In)", "isotope": "69Ga", "quadrupole_coupling_size_MHz": 18.1, "highest_NQR_line_MHz": 9.04}}}, "structure": {"cell": {"a": 9.87, "b": 4.564, "c": 9.914, "beta": 89.98}, "sites": [["Ca", "2a", 0, 0, 0], ["In", "4i", -0.0487, 0, 0.3308], ["In", "4i", 0.3065, 0, 0.1447], ["In", "4i", 0.3471, 0, 0.5399], ["Ga", "4i", 0.3677, 0, 0.8238]], "relaxed_in": "r²SCAN", "starting_structure": "a calculated one from the Alexandria database"}, "ground_state": {"method": "r²SCAN", "program": "dft", "energy_above_hull_meV_per_atom": 84, "magnetic_order": "none"}, "notes_on_the_results": {"notes": ["By Löwdin's projections, Ga's p orbital along the axis of Vzz holds 0.62 electrons, and the two across it 0.73 each on average. These counts move charge from anions to cations, so they compare only between sites with like neighbours, and to about 0.03 electron. In our tests an imbalance of under 0.2 electron followed the gradient poorly.", "At Ca, In1, In2 and In3, a coarser mesh of k-points may change the gradient by up to a quarter, or by 0.04 × 10²¹ V/m² where it is small.", "The remaining notes are on the crystal's structure and ground state.", "The crystal's relaxation moved far from the starting structure."]}, "run_times": {"this_property": ["r²SCAN single point with electric field gradients, 2 runs (9 atoms): 21 s (960 k-points) and 34 s (2,000 k-points) on 16 vCPUs (AMD EPYC).", "r²SCAN single point (9 atoms, 432 k-points): 16 s on 16 vCPUs (AMD EPYC).", "Together these used 19 vCPU-minutes."]}}